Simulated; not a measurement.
{"subject": "A step of wet etching: the Si–N bond of Si(NH₂)₂F–NH₂, attacked in water by HF with H₃O⁺, with 3 further water molecules", "context": "The cluster is a free molecule that stands for one site of silicon nitride, with no lattice to hold it. The etchant is met in acidified HF. Clusters and etchants are crossed systematically, so this needn't be a workable etch, and one step's rate isn't a film's etch rate.", "cluster_smiles": "N[Si:1](N)(F)[NH2:2]", "etchant_smiles": "[FH:3].[OH3+]", "numbered_atoms": "1 is the centre, 2 leaves it, and 3 or an atom like it attacks. Protons on N, O, S and halogens are free to move, so the names are of the starting forms.", "total_charge": 1, "method": {"search": "A learned potential (OrbMol-v2), with a correction for the solvent that we fitted to DFT, searched at random for the complexes, intermediates and saddles, with protons passing directly or by way of the other molecules. It kept only paths on which the named etchant breaks the named bond, though a water may bind the centre too, and which leave the cluster's other bonds whole. So an attack by another of the molecules, on another bond or on a capping group may be faster. Most of that search ran on a quicker network that we taught to copy the potential, which then refined the lowest. All structures are closed shells, so no path by way of radicals, or of the solid's own electrons and holes, was searched.", "structures_and_vibrations": "B3LYP-D4 in PySCF, in a C-PCM continuum of water with SMD's radii (but at least 2 Å for metals), then converged the lowest candidates, followed each saddle downhill to both its ends by relaxations in short steps, and gave the vibrations, by differences of its forces. Its basis is def2-SVP on H to F, and def2-TZVP on heavier atoms without the main groups' f functions, with diffuse functions on N, chalcogens and halogens. Every structure, vibration and energy here is from DFT or beyond. ", "energies": "Final energies are single points by PySCF, in the def2-TZVPD basis with density fitting, in SMD's continuum of water at 25 °C, with SMD18's radii for Br and I and at least 2 Å for each metal. Elements past Kr have def2's scalar-relativistic core potentials, and there is no other relativity, no spin–orbit coupling and no counterpoise correction. The second continuum is C-PCM, with 1.2 times the van der Waals radii (1.32 Å for H, and at least 2.4 Å for metals) and no surface tensions. The values in a vacuum are on the same structures. There most ions with two or more negative charges don't bind their last electrons, which only the basis holds in. CCSD(T) is a composite estimate of its basis limit in a vacuum, with ωB97M-V's solvation energy added: Hartree–Fock in quadruple zeta, MP2's correlation extrapolated from triple and quadruple zeta (both by PySCF), and Psi4's DLPNO-CCSD(T) less its local MP2 in triple zeta, with its normal cut-offs, but for a tight one on pairs and looser ones on triples. The bases are jun-cc-pV(n+d)Z for H, B to F and Al to Cl, cc-pwCVnZ for the d block, and aug-cc-pwCVnZ less its highest diffuse shell for the heavier p block, with core potentials from Cu on. The d block's outer cores and the heavier p block's d shells are correlated, and other cores are frozen. On 14 small reactions of ours, the local approximation was 0.014 eV (0.6% of their mean size) from canonical CCSD(T) on average, and at most 0.04 eV (3%), and bound every complex a little too weakly. ωB97M-V was repeated in def2-QZVPPD, as a check of the basis. Psi4 repeated ωB97M-V as a second code, with PCMSolver's IEF-PCM on the same spheres, in the median of five tilings. It began from PySCF's orbitals in a small basis, and took from PySCF SMD's surface tensions and any core potentials' integrals.", "charges_and_bond_orders": "Charges, Wiberg's bond orders (both in intrinsic atomic orbitals) and frontier levels are ωB97M-V's in SMD. Atoms are numbered by their lines in that point's own structure, and angles are in degrees.", "free_energies": "A free energy adds to each method's energy the zero-point and thermal terms of a rigid rotor and harmonic oscillator, with Grimme's free-rotor entropy for soft modes, at 1 mol/L. Each state is the lowest arrangement that was found for it, with no symmetry number or entropy of conformers, so values are for one bond. Changes of conformer and of hydrogen bonds, the moves of protons away from an intermediate's centre or within the reactants' and products' complexes, and a metal's uptake of water are all taken to be fast.", "barriers_and_rates": "The barrier is the largest rise in free energy along the path, from the separate reactants, their complex, or any intermediate that is reached before that rise's top. B3LYP-D4, with estimated thermal terms, judges which minima off the path are so reached. But where such a minimum seemed deep enough to raise the barrier, and its way in lay within about 30 kJ/mol of that top, ωB97M-V at 25 °C settles it for all methods. Every method's barrier is along the path that is lowest by ωB97M-V, which needn't be its own lowest. Rates are Eyring's, with no tunnelling or recrossing. The continuum is that of pure water at 25 °C at every temperature, which is a rough stand-in for a hot or concentrated bath, and its own entropy is counted in the energy. Bringing molecules together costs a gas's entropy here, so a barrier from the separate reactants probably grows too fast with temperature, by roughly 15 kJ/mol in 100 K, and these rates give no reliable activation energy."}, "known_errors": "These calculations missed their check against measurements, in every method. On 31 measured rates of molecules in water, ωB97M-V's barriers are 13 kJ/mol (17%) off on average, which is over a hundredfold in rate. It orders 49 of 53 clearly different pairs of molecules' rates rightly, but its differences are about as far off as the measured ones are large. Against 19 etch rates of Si, Ge and their compounds, each taken as one site's barrier, it's 27 kJ/mol (30%) off, and orders only 16 of 21 clear pairs rightly, so it doesn't predict selectivities. Its 22 activation energies are 30 kJ/mol (51%) too low on average. No molecule tested an oxidation, fluoride's attack on Si, or any bond of Si or Ge but Si–O, and nothing tested HfO₂, ZrO₂, a low-k film or any III–V compound but AlN. For Si–N bonds, ωB97M-V's barriers are 38 kJ/mol (40%) too low on average against six etch rates of silicon nitride, and they wrongly make it faster than silica in dilute HF. In our own tests, three new searches in place of the one, with an earlier and less thorough way of following them up, moved 102 barriers by 4 kJ/mol (6%) on average, 13 of them by over 10, and by at most 26. Converging and vibrating the structures again in a triple-zeta basis on every atom moved 21 smaller cases' barriers by 1.2 kJ/mol (1.4%) on average, and by at most 4. The forces leave out the grid's response. Adding it, on a finer grid, moved 34 structures' free energies by 0.3 kJ/mol on average (0.4% of a typical barrier), and by at most 3.", "separate_reactants": {"about": "The zero of every level is the cluster alone at 1 mol/L, and the etchant together with its waters at 1 mol/L, each in the continuum. That leaves out the coming together of HF and H₃O⁺ from a dilute bath, whose free energy is +21 kJ/mol by ωB97M-V at 1 mol/L, from three waters round each.", "cluster": {"centre": "Si2", "centre's_charge": 1.85, "centre's_neighbours": [{"atoms": "Si2–N4", "group": "NH₂, which leaves", "length_ang": 1.7, "bond_order": 0.83, "charge": -1.06, "hydrogen_bonds_accepted": 0}, {"atoms": "Si2–N1", "group": "NH₂", "length_ang": 1.697, "bond_order": 0.84, "charge": -1.06, "hydrogen_bonds_accepted": 0, "angle_from_the_leaving_atom": 112}, {"atoms": "Si2–N3", "group": "NH₂", "length_ang": 1.704, "bond_order": 0.82, "charge": -1.07, "hydrogen_bonds_accepted": 0, "angle_from_the_leaving_atom": 115}, {"atoms": "Si2–F5", "group": "F", "length_ang": 1.645, "bond_order": 0.57, "charge": -0.61, "hydrogen_bonds_accepted": 0, "angle_from_the_leaving_atom": 101}], "highest_filled_eV": -9.662, "lowest_empty_eV": 0.86}, "etchant_with_its_waters": {"molecules": "HF + H₃O⁺ + 3 H₂O", "highest_filled_eV": -12.274, "imaginary_modes_counted_as_real_per_cm": ["30i"]}}, "mechanism": "associative: the centre takes a new group, and the bond breaks afterwards", "lowest_path_found": [{"point": "the reactants' complex", "molecules": "SiH₇N₃F⁺ + HF + 4 H₂O", "free_energy_at_25_C_kJ_per_mol": {"ωB97M-V": -18.6, "PBE0-D3(BJ)": -22.6, "r²SCAN-D4": -20.7, "LC-ωPBE-D3(BJ)": -18.1, "CCSD(T)": -19.9, "ωB97M-V in C-PCM": -25.9}, "energy_without_thermal_terms_by_ωB97M-V_kJ_per_mol": -87.9, "centre": "Si2", "centre's_charge": 1.91, "centre's_neighbours": [{"atoms": "Si2–N5", "group": "NH₃, which leaves", "length_ang": 1.818, "bond_order": 0.57, "charge": -0.82, "hydrogen_bonds_accepted": 0}, {"atoms": "Si2–N1", "group": "NH₂", "length_ang": 1.668, "bond_order": 0.91, "charge": -1.05, "hydrogen_bonds_accepted": 0, "angle_from_the_leaving_atom": 115}, {"atoms": "Si2–N3", "group": "NH₂", "length_ang": 1.686, "bond_order": 0.87, "charge": -1.03, "hydrogen_bonds_accepted": 1, "angle_from_the_leaving_atom": 104}, {"atoms": "Si2–F4", "group": "F", "length_ang": 1.61, "bond_order": 0.64, "charge": -0.58, "hydrogen_bonds_accepted": 0, "angle_from_the_leaving_atom": 100}], "imaginary_modes_counted_as_real_per_cm": ["37i"]}, {"point": "saddle 1", "what": "Between the two ends of its descents, Si2–F6 forms, H20 moves from O10 to N3, H24 moves from F6 to O9 and H26 moves from O9 to O10.", "unstable_mode_per_cm": "136i", "that_mode_mostly_changes": ["Si2–F6", "O9–H24", "F6–H24"], "free_energy_at_25_C_kJ_per_mol": {"ωB97M-V": -10.3, "PBE0-D3(BJ)": -8.1, "r²SCAN-D4": -11.4, "LC-ωPBE-D3(BJ)": -8.2, "CCSD(T)": -9.1, "ωB97M-V in C-PCM": -13.5}, "energy_without_thermal_terms_by_ωB97M-V_kJ_per_mol": -72.3, "centre": "Si2", "centre's_charge": 1.88, "centre's_neighbours": [{"atoms": "Si2–N5", "group": "NH₂, which leaves", "length_ang": 1.679, "bond_order": 0.88, "charge": -1.05, "hydrogen_bonds_accepted": 0}, {"atoms": "Si2–N1", "group": "NH₃", "length_ang": 1.823, "bond_order": 0.56, "charge": -0.8, "hydrogen_bonds_accepted": 0, "angle_from_the_leaving_atom": 111}, {"atoms": "Si2–N3", "group": "NH₂", "length_ang": 1.709, "bond_order": 0.81, "charge": -1.02, "hydrogen_bonds_accepted": 1, "angle_from_the_leaving_atom": 127}, {"atoms": "Si2–F4", "group": "F", "length_ang": 1.628, "bond_order": 0.6, "charge": -0.6, "hydrogen_bonds_accepted": 0, "angle_from_the_leaving_atom": 103}, {"atoms": "Si2–F6", "group": "FH", "length_ang": 2.433, "bond_order": 0.13, "charge": -0.6, "hydrogen_bonds_accepted": 0, "angle_from_the_leaving_atom": 79}], "other_changing_bonds": [{"atoms": "F6–H24", "length_ang": 1.122, "bond_order": 0.43}, {"atoms": "O9–H24", "length_ang": 1.232, "bond_order": 0.4}], "other_imaginary_modes_counted_as_real_per_cm": ["46i"]}, {"point": "intermediate 1", "what": "an adduct", "molecules": "SiH₈N₃F₂⁺ + 4 H₂O", "free_energy_at_25_C_kJ_per_mol": {"ωB97M-V": -111.6, "PBE0-D3(BJ)": -108.8, "r²SCAN-D4": -111.8, "LC-ωPBE-D3(BJ)": -109.4, "CCSD(T)": -121.5, "ωB97M-V in C-PCM": -121.2}, "energy_without_thermal_terms_by_ωB97M-V_kJ_per_mol": -197.1, "note": "It's the same molecule as intermediate 2, but for its conformer and any protons away from the centre, with a like group named as the one that leaves. So no saddle need be crossed between them.", "centre": "Si2", "centre's_charge": 1.91, "centre's_neighbours": [{"atoms": "Si2–N5", "group": "NH₂, which leaves", "length_ang": 1.709, "bond_order": 0.82, "charge": -1.03, "hydrogen_bonds_accepted": 1}, {"atoms": "Si2–N1", "group": "NH₃", "length_ang": 1.91, "bond_order": 0.5, "charge": -0.78, "hydrogen_bonds_accepted": 0, "angle_from_the_leaving_atom": 93}, {"atoms": "Si2–N3", "group": "NH₃", "length_ang": 1.914, "bond_order": 0.5, "charge": -0.78, "hydrogen_bonds_accepted": 0, "angle_from_the_leaving_atom": 92}, {"atoms": "Si2–F4", "group": "F", "length_ang": 1.634, "bond_order": 0.59, "charge": -0.6, "hydrogen_bonds_accepted": 0, "angle_from_the_leaving_atom": 125}, {"atoms": "Si2–F6", "group": "F", "length_ang": 1.634, "bond_order": 0.59, "charge": -0.6, "hydrogen_bonds_accepted": 0, "angle_from_the_leaving_atom": 122}]}, {"point": "intermediate 2", "what": "an adduct", "molecules": "SiH₈N₃F₂⁺ + 4 H₂O", "free_energy_at_25_C_kJ_per_mol": {"ωB97M-V": -110.4, "PBE0-D3(BJ)": -107.5, "r²SCAN-D4": -110.5, "LC-ωPBE-D3(BJ)": -108.1, "CCSD(T)": -120.5, "ωB97M-V in C-PCM": -120.1}, "energy_without_thermal_terms_by_ωB97M-V_kJ_per_mol": -196.8, "note": "It's the same molecule as intermediate 1, but for its conformer and any protons away from the centre, with a like group named as the one that leaves. So no saddle need be crossed between them.", "centre": "Si2", "centre's_charge": 1.91, "centre's_neighbours": [{"atoms": "Si2–N5", "group": "NH₃, which leaves", "length_ang": 1.909, "bond_order": 0.5, "charge": -0.78, "hydrogen_bonds_accepted": 0}, {"atoms": "Si2–N1", "group": "NH₃", "length_ang": 1.915, "bond_order": 0.5, "charge": -0.78, "hydrogen_bonds_accepted": 0, "angle_from_the_leaving_atom": 175}, {"atoms": "Si2–N3", "group": "NH₂", "length_ang": 1.709, "bond_order": 0.82, "charge": -1.03, "hydrogen_bonds_accepted": 1, "angle_from_the_leaving_atom": 93}, {"atoms": "Si2–F4", "group": "F", "length_ang": 1.633, "bond_order": 0.59, "charge": -0.6, "hydrogen_bonds_accepted": 0, "angle_from_the_leaving_atom": 88}, {"atoms": "Si2–F6", "group": "F", "length_ang": 1.634, "bond_order": 0.59, "charge": -0.6, "hydrogen_bonds_accepted": 0, "angle_from_the_leaving_atom": 89}]}, {"point": "saddle 2", "what": "Between the two ends of its descents, Si2–O7 forms.", "unstable_mode_per_cm": "106i", "that_mode_mostly_changes": ["Si2–O7"], "free_energy_at_25_C_kJ_per_mol": {"ωB97M-V": -84.2, "PBE0-D3(BJ)": -74.2, "r²SCAN-D4": -81.5, "LC-ωPBE-D3(BJ)": -78.7, "CCSD(T)": -90.0, "ωB97M-V in C-PCM": -91.6}, "energy_without_thermal_terms_by_ωB97M-V_kJ_per_mol": -170.0, "centre": "Si2", "centre's_charge": 1.88, "centre's_neighbours": [{"atoms": "Si2–N5", "group": "NH₃, which leaves", "length_ang": 1.921, "bond_order": 0.49, "charge": -0.77, "hydrogen_bonds_accepted": 0}, {"atoms": "Si2–N1", "group": "NH₃", "length_ang": 1.902, "bond_order": 0.51, "charge": -0.77, "hydrogen_bonds_accepted": 0, "angle_from_the_leaving_atom": 173}, {"atoms": "Si2–N3", "group": "NH₂", "length_ang": 1.742, "bond_order": 0.77, "charge": -1.01, "hydrogen_bonds_accepted": 1, "angle_from_the_leaving_atom": 91}, {"atoms": "Si2–F4", "group": "F", "length_ang": 1.642, "bond_order": 0.57, "charge": -0.61, "hydrogen_bonds_accepted": 0, "angle_from_the_leaving_atom": 93}, {"atoms": "Si2–F6", "group": "F", "length_ang": 1.655, "bond_order": 0.57, "charge": -0.61, "hydrogen_bonds_accepted": 0, "angle_from_the_leaving_atom": 87}, {"atoms": "Si2–O7", "group": "OH₂", "length_ang": 2.576, "bond_order": 0.13, "charge": -0.78, "hydrogen_bonds_accepted": 0, "angle_from_the_leaving_atom": 90}]}, {"point": "intermediate 3", "what": "an adduct", "molecules": "SiH₁₀N₃OF₂⁺ + 3 H₂O", "free_energy_at_25_C_kJ_per_mol": {"ωB97M-V": -113.7, "PBE0-D3(BJ)": -107.1, "r²SCAN-D4": -117.0, "LC-ωPBE-D3(BJ)": -114.0, "CCSD(T)": -118.0, "ωB97M-V in C-PCM": -119.5}, "energy_without_thermal_terms_by_ωB97M-V_kJ_per_mol": -203.0, "note": "It's the same molecule as intermediate 4, but for its conformer and any protons away from the centre, with a like group named as the one that leaves. So no saddle need be crossed between them.", "centre": "Si2", "centre's_charge": 1.86, "centre's_neighbours": [{"atoms": "Si2–N5", "group": "NH₃, which leaves", "length_ang": 1.942, "bond_order": 0.46, "charge": -0.75, "hydrogen_bonds_accepted": 0}, {"atoms": "Si2–N1", "group": "NH₂", "length_ang": 1.795, "bond_order": 0.66, "charge": -1.01, "hydrogen_bonds_accepted": 1, "angle_from_the_leaving_atom": 92}, {"atoms": "Si2–N3", "group": "NH₃", "length_ang": 1.947, "bond_order": 0.46, "charge": -0.76, "hydrogen_bonds_accepted": 0, "angle_from_the_leaving_atom": 174}, {"atoms": "Si2–F4", "group": "F", "length_ang": 1.698, "bond_order": 0.51, "charge": -0.64, "hydrogen_bonds_accepted": 0, "angle_from_the_leaving_atom": 87}, {"atoms": "Si2–F6", "group": "F", "length_ang": 1.687, "bond_order": 0.52, "charge": -0.64, "hydrogen_bonds_accepted": 0, "angle_from_the_leaving_atom": 89}, {"atoms": "Si2–O7", "group": "OH₂", "length_ang": 1.849, "bond_order": 0.44, "charge": -0.72, "hydrogen_bonds_accepted": 0, "angle_from_the_leaving_atom": 91}]}, {"point": "intermediate 4", "what": "an adduct", "molecules": "SiH₁₀N₃OF₂⁺ + 3 H₂O", "free_energy_at_25_C_kJ_per_mol": {"ωB97M-V": -113.6, "PBE0-D3(BJ)": -106.8, "r²SCAN-D4": -116.8, "LC-ωPBE-D3(BJ)": -113.7, "CCSD(T)": -118.0, "ωB97M-V in C-PCM": -119.4}, "energy_without_thermal_terms_by_ωB97M-V_kJ_per_mol": -203.5, "note": "It's the same molecule as intermediate 3, but for its conformer and any protons away from the centre, with a like group named as the one that leaves. So no saddle need be crossed between them.", "centre": "Si2", "centre's_charge": 1.86, "centre's_neighbours": [{"atoms": "Si2–N5", "group": "NH₂, which leaves", "length_ang": 1.794, "bond_order": 0.66, "charge": -1.01, "hydrogen_bonds_accepted": 1}, {"atoms": "Si2–N1", "group": "NH₃", "length_ang": 1.942, "bond_order": 0.46, "charge": -0.75, "hydrogen_bonds_accepted": 0, "angle_from_the_leaving_atom": 92}, {"atoms": "Si2–N3", "group": "NH₃", "length_ang": 1.947, "bond_order": 0.46, "charge": -0.76, "hydrogen_bonds_accepted": 0, "angle_from_the_leaving_atom": 94}, {"atoms": "Si2–F4", "group": "F", "length_ang": 1.686, "bond_order": 0.52, "charge": -0.64, "hydrogen_bonds_accepted": 0, "angle_from_the_leaving_atom": 94}, {"atoms": "Si2–F6", "group": "F", "length_ang": 1.699, "bond_order": 0.51, "charge": -0.64, "hydrogen_bonds_accepted": 0, "angle_from_the_leaving_atom": 174}, {"atoms": "Si2–O7", "group": "OH₂", "length_ang": 1.846, "bond_order": 0.44, "charge": -0.72, "hydrogen_bonds_accepted": 0, "angle_from_the_leaving_atom": 88}]}, {"point": "saddle 3", "what": "Between the two ends of its descents, H21 moves from O7 to O8, H22 moves from O8 to O10 and H25 moves from O10 to N5.", "unstable_mode_per_cm": "518i", "that_mode_mostly_changes": ["O10–H22", "O8–H22", "N5–H25"], "free_energy_at_25_C_kJ_per_mol": {"ωB97M-V": -100.0, "PBE0-D3(BJ)": -101.1, "r²SCAN-D4": -115.5, "LC-ωPBE-D3(BJ)": -105.3, "CCSD(T)": -99.5, "ωB97M-V in C-PCM": -102.7}, "energy_without_thermal_terms_by_ωB97M-V_kJ_per_mol": -178.9, "centre": "Si2", "centre's_charge": 1.85, "centre's_neighbours": [{"atoms": "Si2–N5", "group": "NH₂, which leaves", "length_ang": 1.827, "bond_order": 0.61, "charge": -0.96, "hydrogen_bonds_accepted": 1}, {"atoms": "Si2–N1", "group": "NH₃", "length_ang": 1.953, "bond_order": 0.45, "charge": -0.75, "hydrogen_bonds_accepted": 0, "angle_from_the_leaving_atom": 92}, {"atoms": "Si2–N3", "group": "NH₃", "length_ang": 1.957, "bond_order": 0.45, "charge": -0.76, "hydrogen_bonds_accepted": 0, "angle_from_the_leaving_atom": 93}, {"atoms": "Si2–F4", "group": "F", "length_ang": 1.71, "bond_order": 0.5, "charge": -0.65, "hydrogen_bonds_accepted": 0, "angle_from_the_leaving_atom": 91}, {"atoms": "Si2–F6", "group": "F", "length_ang": 1.712, "bond_order": 0.5, "charge": -0.65, "hydrogen_bonds_accepted": 0, "angle_from_the_leaving_atom": 179}, {"atoms": "Si2–O7", "group": "OH", "length_ang": 1.755, "bond_order": 0.56, "charge": -0.87, "hydrogen_bonds_accepted": 1, "angle_from_the_leaving_atom": 90}], "other_changing_bonds": [{"atoms": "N5–H25", "length_ang": 1.513, "bond_order": 0.27}, {"atoms": "O7–H21", "length_ang": 1.415, "bond_order": 0.26}, {"atoms": "O8–H21", "length_ang": 1.071, "bond_order": 0.58}, {"atoms": "O8–H22", "length_ang": 1.124, "bond_order": 0.51}, {"atoms": "O10–H22", "length_ang": 1.319, "bond_order": 0.33}, {"atoms": "O10–H25", "length_ang": 1.081, "bond_order": 0.58}], "other_imaginary_modes_counted_as_real_per_cm": ["51i"]}, {"point": "intermediate 5", "what": "an adduct", "molecules": "SiH₁₀N₃OF₂⁺ + 3 H₂O", "free_energy_at_25_C_kJ_per_mol": {"ωB97M-V": -180.5, "PBE0-D3(BJ)": -172.9, "r²SCAN-D4": -179.8, "LC-ωPBE-D3(BJ)": -181.3, "CCSD(T)": -188.0, "ωB97M-V in C-PCM": -192.0}, "energy_without_thermal_terms_by_ωB97M-V_kJ_per_mol": -275.0, "centre": "Si2", "centre's_charge": 1.88, "centre's_neighbours": [{"atoms": "Si2–N5", "group": "NH₃, which leaves", "length_ang": 1.929, "bond_order": 0.48, "charge": -0.76, "hydrogen_bonds_accepted": 0}, {"atoms": "Si2–N1", "group": "NH₃", "length_ang": 1.943, "bond_order": 0.46, "charge": -0.76, "hydrogen_bonds_accepted": 0, "angle_from_the_leaving_atom": 176}, {"atoms": "Si2–N3", "group": "NH₃", "length_ang": 1.932, "bond_order": 0.47, "charge": -0.78, "hydrogen_bonds_accepted": 0, "angle_from_the_leaving_atom": 92}, {"atoms": "Si2–F4", "group": "F", "length_ang": 1.686, "bond_order": 0.53, "charge": -0.64, "hydrogen_bonds_accepted": 0, "angle_from_the_leaving_atom": 90}, {"atoms": "Si2–F6", "group": "F", "length_ang": 1.694, "bond_order": 0.51, "charge": -0.64, "hydrogen_bonds_accepted": 0, "angle_from_the_leaving_atom": 88}, {"atoms": "Si2–O7", "group": "OH", "length_ang": 1.723, "bond_order": 0.6, "charge": -0.91, "hydrogen_bonds_accepted": 1, "angle_from_the_leaving_atom": 92}]}, {"point": "saddle 4", "what": "Between the two ends of its descents, Si2–N5 breaks.", "unstable_mode_per_cm": "120i", "that_mode_mostly_changes": ["Si2–N5"], "free_energy_at_25_C_kJ_per_mol": {"ωB97M-V": -128.7, "PBE0-D3(BJ)": -115.9, "r²SCAN-D4": -127.3, "LC-ωPBE-D3(BJ)": -120.8, "CCSD(T)": -136.6, "ωB97M-V in C-PCM": -138.9}, "energy_without_thermal_terms_by_ωB97M-V_kJ_per_mol": -210.7, "centre": "Si2", "centre's_charge": 1.95, "centre's_neighbours": [{"atoms": "Si2–N5", "group": "NH₃, which leaves", "length_ang": 2.966, "bond_order": 0.08, "charge": -0.86, "hydrogen_bonds_accepted": 0}, {"atoms": "Si2–N1", "group": "NH₃", "length_ang": 1.899, "bond_order": 0.5, "charge": -0.77, "hydrogen_bonds_accepted": 0, "angle_from_the_leaving_atom": 98}, {"atoms": "Si2–N3", "group": "NH₃", "length_ang": 1.908, "bond_order": 0.49, "charge": -0.76, "hydrogen_bonds_accepted": 0, "angle_from_the_leaving_atom": 76}, {"atoms": "Si2–F4", "group": "F", "length_ang": 1.641, "bond_order": 0.58, "charge": -0.6, "hydrogen_bonds_accepted": 0, "angle_from_the_leaving_atom": 71}, {"atoms": "Si2–F6", "group": "F", "length_ang": 1.632, "bond_order": 0.59, "charge": -0.6, "hydrogen_bonds_accepted": 0, "angle_from_the_leaving_atom": 168}, {"atoms": "Si2–O7", "group": "OH", "length_ang": 1.647, "bond_order": 0.74, "charge": -0.9, "hydrogen_bonds_accepted": 1, "angle_from_the_leaving_atom": 74}]}, {"point": "the products' complex", "molecules": "SiH₈N₂O₂F₂ + NH₄⁺ + 2 H₂O", "free_energy_at_25_C_kJ_per_mol": {"ωB97M-V": -196.0, "PBE0-D3(BJ)": -183.3, "r²SCAN-D4": -197.5, "LC-ωPBE-D3(BJ)": -194.3, "CCSD(T)": -202.5, "ωB97M-V in C-PCM": -201.4}, "energy_without_thermal_terms_by_ωB97M-V_kJ_per_mol": -289.4, "centre": "Si2", "centre's_charge": 1.88, "centre's_neighbours": [{"atoms": "Si2–N5", "group": "NH₄, which leaves", "length_ang": 3.729, "bond_order": 0, "charge": -0.62, "hydrogen_bonds_accepted": 0}, {"atoms": "Si2–N1", "group": "NH₃", "length_ang": 1.954, "bond_order": 0.44, "charge": -0.77, "hydrogen_bonds_accepted": 0}, {"atoms": "Si2–N3", "group": "NH₃", "length_ang": 1.978, "bond_order": 0.43, "charge": -0.76, "hydrogen_bonds_accepted": 0}, {"atoms": "Si2–F4", "group": "F", "length_ang": 1.696, "bond_order": 0.52, "charge": -0.64, "hydrogen_bonds_accepted": 0}, {"atoms": "Si2–F6", "group": "F", "length_ang": 1.719, "bond_order": 0.48, "charge": -0.62, "hydrogen_bonds_accepted": 1}, {"atoms": "Si2–O7", "group": "OH", "length_ang": 1.735, "bond_order": 0.59, "charge": -0.91, "hydrogen_bonds_accepted": 1}, {"atoms": "Si2–O10", "group": "OH", "length_ang": 1.739, "bond_order": 0.59, "charge": -0.9, "hydrogen_bonds_accepted": 1}]}], "barrier": {"at_25_C_kJ_per_mol": {"ωB97M-V": 51.9, "PBE0-D3(BJ)": 57.0, "r²SCAN-D4": 52.6, "LC-ωPBE-D3(BJ)": 60.5, "CCSD(T)": 51.4, "ωB97M-V in C-PCM": 53.1}, "range_over_the_methods_kJ_per_mol": 9.1, "that_range_as_percent_of_ωB97M-V's_barrier": 18, "by_ωB97M-V_it_runs": "from intermediate 5 to saddle 4", "its_parts_by_ωB97M-V_kJ_per_mol": {"energy_in_a_vacuum": 42.5, "the_continuum": 21.8, "zero_point_energy": -9.3, "thermal_enthalpy": 3.0, "minus_T_times_entropy": -6.2}, "the_same_rise_by_the_structures'_B3LYP-D4_kJ_per_mol": 55.0, "the_same_rise_in_repeats_kJ_per_mol": {"ωB97M-V/def2-QZVPPD": 50.2, "ωB97M-V by Psi4": 52.4}}, "rates": [{"celsius": 25, "barrier_by_ωB97M-V_kJ_per_mol": 51.9, "log10_of_the_rate_per_second_with_1_mol_per_L_of_etchant_with_its_parts_together": {"ωB97M-V": 3.7, "PBE0-D3(BJ)": 2.8, "r²SCAN-D4": 3.6, "LC-ωPBE-D3(BJ)": 2.2, "CCSD(T)": 3.8, "ωB97M-V in C-PCM": 3.5}}, {"celsius": 80, "barrier_by_ωB97M-V_kJ_per_mol": 50.9, "log10_of_the_rate_per_second_with_1_mol_per_L_of_etchant_with_its_parts_together": {"ωB97M-V": 5.3, "PBE0-D3(BJ)": 4.6, "r²SCAN-D4": 5.2, "LC-ωPBE-D3(BJ)": 4.1, "CCSD(T)": 5.4, "ωB97M-V in C-PCM": 5.2}}], "another_path": {"mechanism": "associative: the centre takes a new group, and the bond breaks afterwards", "points": ["the reactants' complex", {"point": "saddle 5", "what": "Between the two ends of its descents, Si2–F6 forms and H17 moves from F6 to O7.", "unstable_mode_per_cm": "62i", "that_mode_mostly_changes": ["Si2–F6"], "free_energy_at_25_C_kJ_per_mol": {"ωB97M-V": -8.2, "PBE0-D3(BJ)": -8.3, "r²SCAN-D4": -11.2, "LC-ωPBE-D3(BJ)": -4.4, "CCSD(T)": -8.0, "ωB97M-V in C-PCM": -14.9}, "energy_without_thermal_terms_by_ωB97M-V_kJ_per_mol": -81.9, "centre": "Si2", "centre's_charge": 1.91, "centre's_neighbours": [{"atoms": "Si2–N5", "group": "NH₃, which leaves", "length_ang": 1.829, "bond_order": 0.55, "charge": -0.8, "hydrogen_bonds_accepted": 0}, {"atoms": "Si2–N1", "group": "NH₂", "length_ang": 1.702, "bond_order": 0.83, "charge": -1.02, "hydrogen_bonds_accepted": 1, "angle_from_the_leaving_atom": 110}, {"atoms": "Si2–N3", "group": "NH₂", "length_ang": 1.676, "bond_order": 0.89, "charge": -1.06, "hydrogen_bonds_accepted": 0, "angle_from_the_leaving_atom": 112}, {"atoms": "Si2–F4", "group": "F", "length_ang": 1.613, "bond_order": 0.63, "charge": -0.58, "hydrogen_bonds_accepted": 0, "angle_from_the_leaving_atom": 98}, {"atoms": "Si2–F6", "group": "FH", "length_ang": 2.715, "bond_order": 0.07, "charge": -0.6, "hydrogen_bonds_accepted": 0, "angle_from_the_leaving_atom": 73}], "other_changing_bonds": [{"atoms": "F6–H17", "length_ang": 1.077, "bond_order": 0.47}, {"atoms": "O7–H17", "length_ang": 1.294, "bond_order": 0.35}]}, {"point": "intermediate 6", "what": "an adduct", "molecules": "SiH₇N₃F₂ + H₃O⁺ + 3 H₂O", "free_energy_at_25_C_kJ_per_mol": {"ωB97M-V": -66.3, "PBE0-D3(BJ)": -70.8, "r²SCAN-D4": -75.0, "LC-ωPBE-D3(BJ)": -66.7, "CCSD(T)": -70.3, "ωB97M-V in C-PCM": -70.2}, "energy_without_thermal_terms_by_ωB97M-V_kJ_per_mol": -153.4, "centre": "Si2", "centre's_charge": 1.89, "centre's_neighbours": [{"atoms": "Si2–N5", "group": "NH₃, which leaves", "length_ang": 1.98, "bond_order": 0.43, "charge": -0.78, "hydrogen_bonds_accepted": 0}, {"atoms": "Si2–N1", "group": "NH₂", "length_ang": 1.755, "bond_order": 0.72, "charge": -0.98, "hydrogen_bonds_accepted": 1, "angle_from_the_leaving_atom": 89}, {"atoms": "Si2–N3", "group": "NH₂", "length_ang": 1.731, "bond_order": 0.78, "charge": -1.01, "hydrogen_bonds_accepted": 1, "angle_from_the_leaving_atom": 89}, {"atoms": "Si2–F4", "group": "F", "length_ang": 1.64, "bond_order": 0.59, "charge": -0.6, "hydrogen_bonds_accepted": 0, "angle_from_the_leaving_atom": 87}, {"atoms": "Si2–F6", "group": "F", "length_ang": 1.708, "bond_order": 0.49, "charge": -0.61, "hydrogen_bonds_accepted": 1, "angle_from_the_leaving_atom": 178}]}, {"point": "saddle 6", "what": "Between the two ends of its descents, H24 moves from O9 to N1.", "unstable_mode_per_cm": "701i", "that_mode_mostly_changes": ["N1–H24", "O9–H24"], "free_energy_at_25_C_kJ_per_mol": {"ωB97M-V": -71.7, "PBE0-D3(BJ)": -77.4, "r²SCAN-D4": -82.6, "LC-ωPBE-D3(BJ)": -73.5, "CCSD(T)": -75.7, "ωB97M-V in C-PCM": -76.9}, "energy_without_thermal_terms_by_ωB97M-V_kJ_per_mol": -151.8, "note": "By ωB97M-V, with the thermal terms, it lies under a neighbouring minimum, and so is no barrier from that side.", "centre": "Si2", "centre's_charge": 1.9, "centre's_neighbours": [{"atoms": "Si2–N5", "group": "NH₃, which leaves", "length_ang": 1.973, "bond_order": 0.44, "charge": -0.78, "hydrogen_bonds_accepted": 0}, {"atoms": "Si2–N1", "group": "NH₂", "length_ang": 1.782, "bond_order": 0.67, "charge": -0.93, "hydrogen_bonds_accepted": 1, "angle_from_the_leaving_atom": 89}, {"atoms": "Si2–N3", "group": "NH₂", "length_ang": 1.721, "bond_order": 0.81, "charge": -1.02, "hydrogen_bonds_accepted": 1, "angle_from_the_leaving_atom": 89}, {"atoms": "Si2–F4", "group": "F", "length_ang": 1.635, "bond_order": 0.6, "charge": -0.59, "hydrogen_bonds_accepted": 0, "angle_from_the_leaving_atom": 87}, {"atoms": "Si2–F6", "group": "F", "length_ang": 1.702, "bond_order": 0.5, "charge": -0.61, "hydrogen_bonds_accepted": 1, "angle_from_the_leaving_atom": 178}], "other_changing_bonds": [{"atoms": "N1–H24", "length_ang": 1.362, "bond_order": 0.37}, {"atoms": "O9–H24", "length_ang": 1.165, "bond_order": 0.47}]}, "intermediate 2", "saddle 2", "intermediate 3", "intermediate 4", "saddle 3", "intermediate 5", "saddle 4", "the products' complex"], "barrier_at_25_C_kJ_per_mol": {"ωB97M-V": 51.9, "PBE0-D3(BJ)": 57.0, "r²SCAN-D4": 52.6, "LC-ωPBE-D3(BJ)": 60.5, "CCSD(T)": 51.4, "ωB97M-V in C-PCM": 53.1}}, "net_reaction": {"about": "That bond's reaction with the neutral reagent, between separate molecules in the continuum with no explicit water, each at 1 mol/L but for water, which is pure. Against eight measured equilibria, ωB97M-V's net reactions are 28 kJ/mol (109%) too favourable for the four in which HF replaces a borate's OH, and 6 (47%) off on average for the rest. Against the NBS tables (Wagman et al., J. Phys. Chem. Ref. Data 11, Suppl. 2, 1982), ωB97M-V in SMD hydrates a lone HF 14 kJ/mol (43%) too weakly, and a water 4 kJ/mol (16%) too strongly, which by itself makes the side with HF too high.", "smiles": "F + N[Si](N)(N)F >> N + N[Si](N)(F)F", "free_energy_at_25_C_kJ_per_mol": {"ωB97M-V": -84.9, "PBE0-D3(BJ)": -81.5, "r²SCAN-D4": -90.4, "LC-ωPBE-D3(BJ)": -81.0, "CCSD(T)": -86.1, "ωB97M-V in C-PCM": -86.8}, "energy_without_thermal_terms_by_ωB97M-V_kJ_per_mol": -87.7}, "other_saddles_or_held_points": {"about": "These are the structures' own B3LYP-D4 energies, with no thermal terms, above the reactants' complex. None is on the paths above.", "list": [{"between": ["intermediate 4", "intermediate 1"], "is_a_saddle": true, "energy_kJ_per_mol": -51.3, "changing_bonds_ang": ["Si–O 2.60"]}, {"between": ["the reactants' complex", "intermediate 2"], "is_a_saddle": true, "energy_kJ_per_mol": 20.9, "changing_bonds_ang": ["Si–F 2.53", "F–H 1.14", "O–H 1.21"]}]}, "starts_in_the_search": 7890, "doubts": ["Some of these results are doubtful; see the notes after them."], "series": ["Si–NH₂, with NH₂ or F on the centre, in which what changes is the number of F groups on the centre", "Si(NH₂)₂F–NH₂ with each etchant"], "structures_ang": {"the separate cluster": ["N -1.068 -1.245 0.140", "Si -0.174 0.197 0.109", "N 1.310 -0.103 0.890", "N -0.053 0.845 -1.459", "F -0.991 1.392 0.891", "H -2.045 -1.271 -0.142", "H -0.846 -1.994 0.792", "H 2.080 0.554 0.775", "H 1.338 -0.533 1.813", "H 0.386 0.311 -2.205", "H 0.062 1.846 -1.604"], "the reactants' complex": ["N 0.774 0.362 -3.198", "Si 0.271 -0.905 -2.236", "N 1.502 -1.504 -1.252", "F -0.504 -1.957 -3.178", "N -1.054 -0.491 -1.063", "F -0.851 -2.250 1.089", "O 0.258 -0.729 2.537", "O -1.475 1.389 2.839", "O 1.942 0.548 0.854", "O -0.445 1.889 0.317", "H 0.301 0.628 -4.059", "H 1.430 1.070 -2.873", "H 2.415 -1.693 -1.667", "H 1.288 -2.192 -0.529", "H -1.976 -0.414 -1.511", "H -0.871 0.428 -0.584", "H -0.354 -1.577 1.756", "H 0.956 -0.286 1.975", "H -0.386 -0.007 2.744", "H -1.138 -1.199 -0.300", "H -2.422 1.186 2.912", "H -1.293 2.014 3.560", "H 1.236 1.185 0.603", "H 1.940 -0.099 0.116", "H -0.663 2.758 -0.053", "H -0.879 1.846 1.200"], "saddle 1": ["N 0.926 0.210 0.100", "Si -0.519 0.902 0.971", "N -1.979 0.449 0.208", "F -0.334 2.436 0.460", "N -0.236 1.006 2.622", "F -0.641 -1.445 1.603", "O 3.194 1.751 0.836", "O 0.844 0.071 -2.798", "O -0.803 -2.951 -0.195", "O -1.491 -1.248 -2.032", "H 0.847 0.217 -0.939", "H 1.780 0.767 0.343", "H -2.547 -0.261 0.670", "H -2.573 1.228 -0.083", "H -0.360 0.228 3.262", "H -0.177 1.909 3.085", "H -0.679 -0.878 -2.443", "H 3.248 2.582 0.338", "H 3.095 2.030 1.760", "H -1.727 -0.572 -1.347", "H 0.730 0.875 -3.329", "H 1.611 -0.381 -3.184", "H -1.511 -3.604 -0.066", "H -0.741 -2.191 0.771", "H 1.117 -0.759 0.376", "H -1.073 -2.372 -0.988"], "intermediate 1": ["N -0.123 -0.179 2.443", "Si 1.203 0.123 1.102", "N 2.547 0.586 -0.179", "F 2.317 0.299 2.285", "N 0.852 -1.349 0.308", "F 0.429 1.508 0.716", "O -2.770 -0.448 1.411", "O -2.735 0.983 -0.927", "O 1.446 0.735 -2.851", "O -0.788 -0.643 -1.979", "H -0.166 0.604 3.104", "H -1.089 -0.287 2.057", "H 2.978 1.489 0.046", "H 3.317 -0.093 -0.211", "H 1.532 -1.773 -0.322", "H -0.317 -0.967 -1.172", "H 0.069 -1.014 3.008", "H -3.549 0.924 -1.450", "H 0.304 -2.074 0.769", "H 0.594 0.274 -2.667", "H -2.839 0.100 0.590", "H -2.083 0.408 -1.395", "H -3.421 -0.072 2.022", "H 2.175 0.670 -1.149", "H 1.195 1.635 -3.108", "H -1.077 -1.439 -2.451"], "intermediate 2": ["N 2.302 -0.121 -1.202", "Si 1.363 -0.833 0.307", "N 0.099 -1.434 -0.673", "F 1.314 0.677 0.928", "N 0.539 -1.464 1.910", "F 2.711 -1.664 0.710", "O -1.938 2.080 1.134", "O 0.726 1.918 -2.506", "O -2.058 -0.372 2.355", "O -1.538 0.881 -1.308", "H 1.756 0.603 -1.718", "H 2.566 -0.841 -1.883", "H -0.574 -2.105 -0.306", "H 0.246 -1.595 -1.669", "H 0.445 -2.486 1.928", "H 1.097 -1.218 2.735", "H 3.177 0.329 -0.914", "H -0.159 1.620 -2.190", "H -0.414 -1.066 2.072", "H -2.249 -0.267 3.299", "H -2.770 2.576 1.135", "H 0.689 1.843 -3.472", "H -2.062 0.547 1.986", "H -1.092 0.034 -1.066", "H -2.327 0.630 -1.812", "H -1.850 1.726 0.216"], "saddle 2": ["N -1.734 -0.032 1.094", "Si -0.303 0.768 0.130", "N 0.251 -0.786 -0.430", "F -1.302 1.358 -1.032", "N 1.236 1.621 -0.638", "F -0.355 2.024 1.205", "O 1.099 0.040 2.165", "O -1.322 -1.662 -2.595", "O 3.503 0.403 0.838", "O -3.220 -1.853 -0.602", "H -1.399 -0.542 1.919", "H -2.393 0.672 1.441", "H -0.707 -1.281 -1.910", "H 0.024 -1.598 0.144", "H 2.112 1.359 -0.153", "H 1.365 1.366 -1.624", "H -2.286 -0.702 0.516", "H -1.476 -0.942 -3.225", "H 1.165 2.643 -0.606", "H 3.915 -0.360 0.404", "H 2.023 0.070 1.831", "H 1.066 0.729 2.846", "H 4.234 0.869 1.275", "H 1.226 -0.876 -0.712", "H -2.648 -1.804 -1.407", "H -4.075 -1.486 -0.875"], "intermediate 3": ["N -1.200 -0.286 -1.251", "Si -0.439 -1.107 0.152", "N -2.089 -1.151 1.184", "F 0.325 -1.733 1.533", "N 1.294 -1.172 -0.724", "F -0.755 -2.659 -0.429", "O -0.065 0.561 0.855", "O 0.838 2.456 -0.657", "O 1.176 0.789 3.161", "O 0.444 1.085 -2.945", "H -0.196 0.529 -2.390", "H -1.809 0.494 -0.999", "H -2.361 -0.223 1.524", "H -2.875 -1.501 0.626", "H 1.775 -0.267 -0.743", "H 1.926 -1.832 -0.263", "H -1.766 -0.924 -1.813", "H 1.781 2.606 -0.490", "H 0.428 0.613 1.732", "H 2.026 0.322 3.192", "H 0.279 1.314 0.258", "H 1.208 -1.472 -1.699", "H 1.395 1.714 3.355", "H -2.016 -1.756 2.008", "H 0.785 2.068 -1.572", "H -0.106 1.533 -3.605"], "intermediate 4": ["N -0.872 0.353 1.734", "Si 0.259 1.087 0.336", "N 1.543 1.853 -0.912", "F -0.152 2.636 0.862", "N -1.060 1.011 -0.878", "F 1.543 1.002 1.445", "O 0.773 -0.605 -0.193", "O -0.971 -2.455 -0.646", "O 2.738 -1.843 1.033", "O -3.071 -0.774 -0.412", "H -0.474 0.516 2.664", "H -1.802 0.782 1.728", "H 2.363 2.239 -0.434", "H 1.892 1.164 -1.586", "H -0.772 0.647 -1.789", "H -1.481 1.924 -1.051", "H -1.019 -0.657 1.651", "H -0.915 -2.835 -1.536", "H 1.541 -1.045 0.288", "H 3.318 -2.316 0.415", "H 0.084 -1.324 -0.416", "H -1.838 -1.967 -0.616", "H 3.325 -1.233 1.508", "H 1.131 2.615 -1.459", "H -2.390 -0.043 -0.586", "H -3.692 -0.733 -1.154"], "saddle 3": ["N -0.658 0.374 1.805", "Si 0.412 1.006 0.299", "N 1.594 1.756 -1.068", "F 0.250 2.578 0.953", "N -1.080 1.231 -0.733", "F 1.799 0.774 1.275", "O 0.606 -0.611 -0.354", "O -1.273 -2.221 -0.553", "O 2.891 -2.074 0.225", "O -2.979 -0.494 -0.420", "H -0.134 0.438 2.683", "H -1.514 0.922 1.931", "H 2.564 1.808 -0.744", "H 1.599 1.194 -1.925", "H -0.907 1.026 -1.719", "H -1.429 2.191 -0.703", "H -0.946 -0.604 1.704", "H -1.276 -2.639 -1.431", "H 1.428 -1.084 -0.090", "H 2.746 -3.018 0.057", "H -0.428 -1.566 -0.498", "H -2.142 -1.511 -0.490", "H 3.164 -2.033 1.155", "H 1.321 2.707 -1.335", "H -2.244 0.295 -0.492", "H -3.365 -0.444 0.469"], "intermediate 5": ["N -0.637 2.846 0.007", "Si 0.322 1.359 -0.796", "N 0.648 0.678 0.982", "F 0.027 1.998 -2.328", "N 1.386 -0.037 -1.595", "F 1.736 2.279 -0.634", "O -1.088 0.370 -0.820", "O -0.628 -3.345 1.241", "O 1.636 -2.018 0.544", "O -2.254 -1.166 1.079", "H -0.105 3.336 0.734", "H -0.862 3.550 -0.704", "H -0.205 0.637 1.550", "H 1.321 1.255 1.496", "H 1.573 -0.837 -0.967", "H 0.911 -0.421 -2.417", "H -1.529 2.561 0.424", "H -1.282 -2.603 1.162", "H -1.576 0.387 -1.655", "H 0.859 -2.578 0.804", "H -1.880 -0.598 0.357", "H 2.295 0.310 -1.917", "H 2.389 -2.347 1.056", "H 1.030 -0.287 0.977", "H -0.911 -4.004 0.590", "H -3.177 -1.325 0.832"], "saddle 4": ["N 2.192 0.410 -0.291", "Si 0.719 -0.250 -1.292", "N -0.842 -0.694 -2.295", "F 0.673 1.218 -2.024", "N -1.424 1.377 -0.043", "F 1.671 -1.172 -2.243", "O 0.235 -1.095 0.036", "O 0.259 -0.216 2.669", "O -2.172 -2.286 0.075", "O 1.215 2.198 1.780", "H 2.898 0.851 -0.889", "H 2.665 -0.333 0.234", "H -1.099 -1.686 -2.255", "H -1.634 -0.158 -1.920", "H 0.294 -0.596 1.762", "H -1.973 2.089 -0.529", "H 1.904 1.126 0.410", "H 0.882 -0.745 3.190", "H -0.767 1.881 0.556", "H -2.165 -3.097 0.608", "H -0.656 -1.534 0.048", "H 1.886 2.594 2.356", "H -2.066 0.889 0.584", "H -0.750 -0.446 -3.286", "H 0.895 1.396 2.262", "H -2.838 -1.720 0.498"], "the products' complex": ["N -2.119 0.403 0.013", "Si -0.235 -0.061 -0.221", "N -0.196 1.390 -1.564", "F 1.417 -0.296 -0.530", "N 2.119 -1.313 2.386", "F 0.125 1.168 0.925", "O -0.741 -1.176 -1.450", "O -2.826 -0.549 -3.078", "O 2.498 1.511 2.228", "O -0.296 -1.207 1.086", "H -0.010 -1.653 -1.866", "H -2.247 1.348 0.389", "H -0.915 1.291 -2.288", "H 0.705 1.388 -2.051", "H 2.799 -1.868 1.857", "H 2.057 -1.681 3.341", "H -2.668 0.343 -0.852", "H -2.557 -0.235 0.683", "H 2.423 -0.315 2.408", "H 3.203 1.812 1.636", "H 1.174 -1.355 1.911", "H -2.021 -0.821 -2.571", "H -2.508 0.117 -3.705", "H -0.302 2.324 -1.157", "H 1.683 1.524 1.683", "H -0.561 -2.088 0.787"], "saddle 5": ["N 0.063 -1.434 -1.557", "Si -1.362 -1.460 -0.625", "N -1.846 -2.856 0.165", "F -2.553 -1.056 -1.635", "N -1.438 0.003 0.470", "F 0.655 -1.732 1.172", "O 2.128 0.125 1.096", "O -0.275 2.430 -0.370", "O 1.658 0.892 -1.477", "O 0.754 2.170 2.181", "H -0.080 -1.650 -2.546", "H 0.838 -1.995 -1.200", "H -2.829 -3.029 0.371", "H -1.225 -3.345 0.805", "H -1.079 0.899 0.055", "H -0.894 -0.158 1.327", "H 1.341 -0.902 1.150", "H 1.679 0.874 1.581", "H 2.131 0.418 0.150", "H -2.406 0.187 0.769", "H 0.457 2.071 -0.927", "H -0.714 3.118 -0.892", "H 2.265 0.954 -2.230", "H 1.081 0.100 -1.640", "H 0.357 2.460 1.328", "H 1.296 2.916 2.480"], "intermediate 6": ["N 1.527 0.472 0.166", "Si 0.459 1.407 -0.866", "N -1.267 1.337 -0.749", "F 1.157 2.486 -1.884", "N 0.459 2.847 0.493", "F 0.490 0.188 -2.062", "O 0.424 -3.411 0.507", "O -2.128 -0.295 1.387", "O 0.247 -1.190 1.771", "O -0.060 -2.509 -1.995", "H 2.135 0.984 0.807", "H 2.103 -0.203 -0.340", "H -1.751 0.871 -1.516", "H -1.785 2.172 -0.481", "H 1.400 3.210 0.679", "H -0.100 3.656 0.198", "H 0.242 -3.141 -0.433", "H -0.273 -4.045 0.737", "H 0.301 -2.108 1.308", "H 0.078 2.546 1.397", "H -1.867 0.310 0.637", "H -2.465 0.288 2.085", "H -0.730 -0.885 1.719", "H 0.762 -0.519 1.148", "H 0.148 -1.553 -2.032", "H 0.493 -2.914 -2.680"], "saddle 6": ["N 1.483 0.395 0.243", "Si 0.471 1.397 -0.828", "N -1.249 1.364 -0.775", "F 1.291 2.450 -1.773", "N 0.462 2.803 0.556", "F 0.526 0.193 -2.030", "O 0.317 -3.464 0.464", "O -2.208 -0.306 1.342", "O 0.228 -1.189 1.760", "O -0.399 -2.417 -1.940", "H 2.100 0.904 0.882", "H 2.074 -0.253 -0.285", "H -1.728 0.906 -1.549", "H -1.772 2.188 -0.483", "H 1.404 3.139 0.786", "H -0.063 3.632 0.254", "H 0.111 -3.149 -0.454", "H 1.208 -3.843 0.415", "H 0.283 -2.095 1.312", "H 0.037 2.498 1.439", "H -1.920 0.301 0.611", "H -2.568 0.275 2.030", "H -0.740 -0.908 1.710", "H 0.790 -0.446 1.061", "H -0.056 -1.504 -2.011", "H -0.080 -2.870 -2.735"]}, "notes_on_the_results": {"doubts": ["For saddle 5: Psi4's energy in water changes by 0.04 eV on another tiling of its cavity."]}, "run_times": ["search by a learned potential (OrbMol-v2) plus a model of solvation (26 atoms): 583 s on 32 vCPUs (AMD EPYC).", "convergence of saddles, with the descents to their ends, by B3LYP-D4 in C-PCM water, in PySCF, 9 runs (26 atoms): 231 to 699 s each on 8 vCPUs (AMD EPYC, Intel Xeon).", "relaxation of the lowest candidates by B3LYP-D4 in C-PCM water, in PySCF, 8 runs (26 atoms): 267 to 995 s each on 8 vCPUs (AMD EPYC, Intel Xeon).", "vibrations by B3LYP-D4 in C-PCM water, in PySCF, 14 runs (26 atoms): 524 to 843 s each on 16 vCPUs (AMD EPYC, Intel Xeon).", "def2-TZVPD single points in PySCF, in four functionals in SMD water, and in ωB97M-V also in C-PCM and a vacuum, 21 runs (2 to 26 atoms): 11 to 957 s each on 4 vCPUs (AMD EPYC, Intel Xeon).", "search by a learned potential (OrbMol-v2) plus a model of solvation, 2 runs (11 to 15 atoms): 122 to 392 s each on 16 vCPUs (AMD EPYC).", "relaxation of the lowest candidates by B3LYP-D4 in C-PCM water, in PySCF, 5 runs (2 to 15 atoms): 12 to 165 s each on 4 vCPUs (AMD EPYC, Intel Xeon).", "vibrations by B3LYP-D4 in C-PCM water, in PySCF, 5 runs (2 to 15 atoms): 7 to 311 s each on 4 vCPUs (AMD EPYC).", "search by a learned potential (OrbMol-v2) plus a model of solvation, 3 runs (2 to 9 atoms): 11 to 204 s each on 4 vCPUs (AMD EPYC).", "ωB97M-V/def2-QZVPPD single point in SMD water, in PySCF, 14 runs (26 atoms): 157 to 337 s each on 16 vCPUs (AMD EPYC, Intel Xeon).", "ωB97M-V/def2-QZVPPD single point in SMD water, in PySCF, 2 runs (11 to 15 atoms): 87 to 108 s each on 4 vCPUs (AMD EPYC)."]}